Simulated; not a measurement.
{"material": "amorphous Sb₂₈As₁₄Ge₅Se₅₃", "family": "selector and phase-change alloys", "design": {"base": "Se", "second": "Sb", "second_percent": 28, "third": "As", "third_percent": 14, "fourth": "Ge", "fourth_percent": 5}, "nominal_atomic_percent": {"As": 14.0, "Ge": 5.0, "Sb": 28.0, "Se": 53.0}, "method": "One cell of this glass, which learned potentials quenched from the melt and DFT then relaxed. One cell's values scatter about the glass's. The melts were cooled under a load, which was chosen to bring six trial glasses near their measured densities. So fast a quench leaves more disorder than a real glass has, and the composition may really crystallise or unmix. VASP then calculated the cells in r²SCAN+rVV10 at one k-point, without spin. A cell counts as relaxed if no force is over 0.15 eV/Å. A learned potential proposes how the ions follow a strain or a field, and directions in which it slides are pinned. That can leave one cell's modulus a fifth too high. The moduli are Voigt's averages, an upper bound. Neighbours are counted within 0.4 Å of the sum of their covalent radii but not across four-membered rings, and their means are over the atoms. The mean bond length averages each kind of bond's median. The formation energy is from the elements' crystals and molecules, whose runs had their own cutoff and k-meshes, with no correction. The electrons' responses are plain r²SCAN's. The spectrum is of independent electrons on a finer mesh, with the empty bands raised by HSE06's shift. Tauc's line is fitted where α is 100,000 to 400,000 per cm. The index is at 1550 nm, from that spectrum alone. The index leaves out the defects' absorption, below the Tauc gap or under 0.25 eV in r²SCAN. A nearly gapless cell's index can be a fifth from the others'.", "check_against_measurements": {"summary": "Against measurements on chalcogenide films and glasses, this method's mean error, and its root-mean-square error in a change, were: density 3% low and 4% (32 cases, and 1 with no value); Young's modulus 14% low and 20% (32 cases); index 7% high and 11% (18 cases); dielectric constant κ 4% high and 24% (8 cases, and 2 with no value); Tauc gap 22% low and 29% (27 cases). Over amorphous materials of all sorts, they were 1% high and 2% for 50 bond lengths, and 1% high and 13% for 53 coordination numbers. Between like materials the Tauc gap did no better than predicting no change. There were too few cases to judge dielectric constant κ. No formation energy or thermal conductivity was compared.", "properties": {"density": {"bar": "met", "least_change_taken_as_resolved": "10%"}, "Young's modulus": {"bar": "missed, with an error in a change of 20%, against a bar of 13% and 44% for predicting no change", "least_change_taken_as_resolved": "22%"}, "refractive index": {"bar": "missed, with an error in a change of 11%, against a bar of 3.5% and 22% for predicting no change", "least_change_taken_as_resolved": "13%"}, "mean bond length": {"bar": "missed, with an error in a change of 2.7% among films, against a bar of 2% and 22% for predicting no change", "least_change_taken_as_resolved": "4%"}, "mean coordination number": {"bar": "missed, with an error in a change of 13% (15% among films), against a bar of 10% and 69% for predicting no change", "least_change_taken_as_resolved": "17%"}}, "failed": {"Tauc gap, between like materials": "an error in a change of 29%, against a bar of 9% and 24% for predicting no change"}}, "atoms_in_the_cell": {"As": 14, "Ge": 5, "Sb": 28, "Se": 53}, "density_g_per_cm3": 5.02, "youngs_modulus_gpa": 17.377, "mean_coordination": 2.56, "mean_bond_length_angstrom": 2.567, "formation_energy_ev_per_atom": -0.131, "static_dielectric_constant": 19.836, "refractive_index": 3.265, "tauc_gap_ev": 1.277, "bulk_modulus_gpa": 16.065, "shear_modulus_gpa": 6.583, "electronic_dielectric_constant": 10.538, "hse06_gap_between_levels_at_gamma_ev": 0.761, "failures": [], "structure_from_the_learned_potential": {"cubic_cell_side_angstrom": 14.341, "positions_angstrom": {"As": [[5.553, 4.582, 10.667], [13.379, 4.17, 5.666], [5.125, 3.964, 6.891], [9.778, 3.222, 9.446], [12.661, 1.387, 10.791], [11.351, 13.662, 3.646], [12.248, 3.522, 9.576], [3.605, 5.248, 12.164], [7.113, 0.452, 9.233], [5.575, 10.493, 0.458], [4.047, 3.387, 9.062], [9.984, 11.942, 4.834], [8.511, 10.399, 2.363], [7.99, 13.737, 2.36]], "Ge": [[3.208, 0.74, 6.999], [3.022, 8.047, 9.644], [14.181, 3.855, 3.377], [4.512, 8.503, 7.106], [4.973, 12.227, 11.563]], "Sb": [[9.2, 3.888, 11.957], [10.159, 0.639, 10.017], [6.361, 5.9, 0.792], [11.778, 10.96, 13.096], [1.886, 3.267, 11.548], [1.107, 13.524, 0.027], [11.216, 7.228, 10.341], [11.831, 10.089, 4.12], [9.094, 4.456, 6.441], [1.885, 1.852, 0.927], [10.593, 3.18, 2.812], [1.597, 14.25, 11.616], [0.218, 8.241, 12.037], [8.094, 11.384, 9.957], [8.341, 7.982, 12.742], [11.859, 1.805, 13.314], [1.467, 6.333, 0.937], [1.465, 9.983, 1.907], [6.511, 2.752, 3.526], [1.558, 5.931, 6.626], [5.046, 9.164, 3.735], [14.145, 13.792, 5.816], [10.722, 12.218, 7.376], [8.833, 8.348, 6.322], [2.119, 12.914, 4.237], [6.665, 0.854, 0.45], [13.937, 11.481, 9.81], [12.407, 6.606, 4.906]], "Se": [[5.24, 7.371, 9.048], [11.59, 2.687, 5.221], [10.906, 6.702, 7.078], [8.374, 1.007, 4.116], [9.478, 0.829, 12.884], [7.947, 10.941, 0.053], [3.738, 6.895, 5.536], [0.077, 1.544, 2.901], [10.226, 13.539, 1.517], [14.016, 8.117, 1.952], [5.831, 7.428, 13.104], [7.015, 2.547, 6.751], [0.012, 7.893, 6.074], [5.924, 10.202, 10.839], [2.785, 8.869, 11.82], [3.984, 13.082, 6.052], [7.651, 3.169, 1.138], [11.515, 8.233, 12.769], [13.374, 11.492, 7.118], [1.921, 10.314, 4.484], [3.503, 2.684, 5.619], [7.326, 8.298, 2.744], [12.532, 4.826, 1.963], [8.968, 9.16, 8.816], [0.026, 10.671, 12.961], [10.616, 9.323, 1.938], [1.647, 6.125, 9.264], [9.04, 5.016, 3.825], [13.913, 8.897, 9.569], [6.118, 9.927, 6.087], [3.524, 1.448, 12.46], [2.964, 12.421, 10.374], [4.514, 12.469, 13.895], [11.007, 0.389, 7.413], [4.085, 4.505, 0.022], [0.381, 3.351, 13.72], [5.242, 11.52, 2.619], [0.982, 0.652, 7.817], [6.762, 13.819, 11.431], [7.223, 12.789, 7.907], [7.252, 6.338, 6.571], [8.979, 6.255, 0.176], [12.448, 5.139, 11.395], [4.926, 0.97, 2.433], [3.305, 8.18, 1.298], [12.869, 13.76, 14.001], [13.19, 12.111, 3.124], [11.49, 11.795, 10.638], [4.469, 1.02, 9.069], [6.768, 2.862, 11.782], [2.682, 9.714, 7.98], [8.697, 6.23, 10.681], [1.936, 4.967, 3.106]]}}, "structure_relaxed_by_dft": {"cubic_cell_side_angstrom": 14.389, "positions_angstrom": {"As": [[5.605, 4.583, 10.471], [13.412, 4.139, 5.711], [4.987, 4.037, 6.727], [9.995, 3.138, 9.458], [12.991, 1.494, 10.915], [11.436, 13.591, 3.61], [12.446, 3.553, 9.704], [3.814, 5.27, 12.19], [7.518, 0.335, 9.409], [5.59, 10.581, 0.448], [3.899, 3.552, 8.935], [9.995, 11.914, 4.785], [8.612, 10.491, 2.294], [8.038, 13.733, 2.575]], "Ge": [[3.059, 0.792, 7.073], [2.968, 8.139, 9.671], [14.247, 3.87, 3.408], [4.469, 8.613, 7.115], [5.013, 12.334, 11.562]], "Sb": [[9.184, 3.807, 11.927], [10.305, 0.545, 10.136], [6.243, 6.114, 0.764], [11.824, 11.024, 13.111], [1.993, 3.349, 11.647], [1.086, 13.66, 0.019], [11.24, 7.246, 10.423], [11.857, 10.08, 4.097], [8.956, 4.403, 6.514], [1.957, 1.924, 0.947], [10.611, 3.054, 2.908], [1.544, 14.346, 11.605], [0.177, 8.302, 12.045], [8.182, 11.226, 10.309], [8.277, 7.96, 12.67], [11.994, 1.857, 13.355], [1.341, 6.463, 1.016], [1.588, 10.09, 1.88], [6.625, 2.866, 3.496], [1.545, 5.961, 6.665], [5.124, 9.276, 3.764], [14.019, 13.791, 5.876], [10.646, 12.094, 7.407], [8.998, 8.304, 6.492], [2.022, 12.999, 4.283], [6.742, 0.726, 0.58], [14.004, 11.5, 9.786], [12.35, 6.52, 4.98]], "Se": [[5.171, 7.42, 9.046], [11.624, 2.618, 5.343], [10.933, 6.602, 7.222], [8.438, 1.036, 4.23], [9.569, 0.886, 12.888], [7.967, 11.103, 14.386], [3.625, 7.073, 5.511], [0.131, 1.572, 2.9], [10.196, 13.6, 1.526], [14.069, 8.291, 1.916], [5.739, 7.649, 13.138], [6.904, 2.63, 6.831], [14.347, 7.869, 5.992], [5.833, 10.236, 10.824], [2.751, 8.965, 11.84], [3.821, 13.15, 6.151], [7.815, 3.021, 1.155], [11.501, 8.301, 12.855], [13.484, 11.465, 7.112], [1.907, 10.395, 4.47], [3.386, 2.636, 5.552], [7.367, 8.446, 2.701], [12.547, 4.806, 2.03], [8.968, 9.039, 9.005], [0.026, 10.77, 12.926], [10.638, 9.247, 1.928], [1.603, 6.215, 9.305], [9.052, 4.927, 3.842], [13.892, 8.905, 9.576], [6.136, 9.987, 6.132], [3.509, 1.427, 12.548], [3.028, 12.596, 10.348], [4.425, 12.481, 13.899], [11.008, 0.211, 7.46], [4.627, 4.235, 14.148], [0.456, 3.454, 13.8], [5.197, 11.621, 2.621], [0.77, 0.727, 7.764], [7.021, 13.75, 11.559], [7.731, 12.594, 8.139], [7.239, 6.399, 6.513], [8.799, 6.165, 0.053], [12.525, 5.201, 11.522], [4.984, 1.049, 2.483], [3.324, 8.172, 1.303], [12.895, 13.917, 14.239], [13.207, 12.011, 2.952], [11.552, 11.866, 10.65], [4.28, 1.199, 9.059], [6.768, 2.783, 11.53], [2.647, 9.823, 8.026], [8.702, 6.173, 10.633], [1.933, 5.038, 3.131]]}}, "run_times": ["melt and quench on a learned NEP in LAMMPS, and an anneal on PET-MAD-S 1.6, 6 runs (100 atoms): 874 to 1,175 s each on 4 vCPUs (AMD EPYC).", "r²SCAN+rVV10 relaxation in VASP, 6 runs (100 atoms): 441 to 1,930 s each on 16 vCPUs (AMD EPYC).", "r²SCAN response to a field in VASP, 4 runs (100 atoms): 1,146 to 3,400 s each on 16 vCPUs (AMD EPYC, Intel Xeon).", "r²SCAN+rVV10 force constants in VASP, 4 runs (100 atoms): 592 to 927 s each on 16 vCPUs (AMD EPYC).", "r²SCAN+rVV10 elastic constants in VASP, 6 runs (100 atoms): 591 to 1,546 s each on 16 vCPUs (AMD EPYC).", "HSE06 levels in VASP, 4 runs (100 atoms): 202 to 515 s each on 16 vCPUs (AMD EPYC, Intel Xeon).", "r²SCAN optical spectrum in VASP, 4 runs (100 atoms): 394 to 771 s each on 16 vCPUs (AMD EPYC, Intel Xeon)."]}